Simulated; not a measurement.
{"formula": "Ba3Al2", "space_group": "Cmmm", "property": "a calculation that gave no result", "of": {"calculation": "the spins' linear response", "settings": {"transition": "Curie", "functional": "r2SCAN"}}, "method": {"name": "the spins' linear response, for the crystal as relaxed in r²SCAN", "program": "dft"}, "caution": "The crystal's structure or ground state is in some doubt; see the notes after the results.", "structure": {"cell": {"a": 4.683, "b": 17.449, "c": 5.335}, "sites": [["Ba", "2a", 0, 0, 0], ["Ba", "4j", 0, 0.3503, 0.5], ["Al", "4i", 0, 0.2136, 0]], "relaxed_in": "r²SCAN", "starting_structure": "a calculated one from the Alexandria database"}, "ground_state": {"method": "r²SCAN", "program": "dft", "energy_above_hull_meV_per_atom": 60, "magnetic_order": "ferromagnetic", "kind_of_order_is_decided_in_this_method": false}, "notes_on_the_results": {"notes": ["The calculation in r²SCAN gave no ordering temperature. The response couldn't be completed, as happens where a moment dies on the finer mesh or the state is unstable, so there are no values.", "The remaining notes are on the crystal's structure and ground state.", "The magnetic order is undecided, since no order with opposed spins was tried. DFT often gives a metal weak moments that the real one lacks, so this one's may not be real."]}, "run_times": {"this_calculation": ["r²SCAN single point (5 atoms, 72 k-points, spin-polarised, light settings): 18 s on 4 vCPUs (AMD EPYC).", "r²SCAN single point with exchange couplings, stopped by an error (5 atoms, 576 k-points, spin-polarised): 1.7 min on 16 vCPUs (AMD EPYC).", "Together these used 28 vCPU-minutes."]}}